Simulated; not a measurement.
{"formula": "BaRhP", "space_group": "P2_13", "property": "plasma frequency and Fermi velocity", "method": {"name": "r²SCAN", "program": "The DFT code and BoltzTraP2 26.3.1", "known_error": "In our tests on 28 metals, its plasma frequencies missed the measured ones by 13% in the median and were mostly too high, most of all in the magnets Fe and FeSn, at 1.7 and 2.6 times the measured."}, "notes": ["BoltzTraP2 interpolated the bands from 48 irreducible k-points. The sums over the Fermi surface are at 300 K, without spin–orbit coupling. The plasma frequency is Drude's, unscreened. All electrons are taken to have one mean free path λ, which isn't calculated. Correlations that make electrons heavier are left out."], "values": {"plasma_frequency_eV": 2.29, "rms_fermi_velocity_1e5_m_per_s": 4.16, "resistivity_times_mean_free_path_1e-16_ohm_m2": 39.8}, "structure": {"cell": {"a": 6.5}, "sites": [["Ba", "4a", 0.1187, 0.1187, 0.1187], ["Rh", "4a", 0.8475, 0.8475, 0.8475], ["P", "4a", 0.4044, 0.4044, 0.4044]], "relaxed_in": "r²SCAN", "starting_structure": "a calculated one, made by putting other elements into a structure from the Materials Project or the Crystallography Open Database and relaxing it with the learned potential PET-OMat"}, "ground_state": {"method": "r²SCAN", "program": "dft", "energy_above_hull_meV_per_atom": 0, "magnetic_order": "none"}, "notes_on_the_results": {"notes": ["On their own k-mesh, these sums have 0.27 states per eV and atom at the Fermi level."]}, "run_times": {"this_property": ["r²SCAN single point with band energies (12 atoms, 250 k-points, bands at 22 k-points): 20 s on 4 vCPUs (AMD EPYC).", "r²SCAN single point with band energies, 2 runs (12 atoms, 250 k-points): 12 s (bands at 48 k-points) and 29 s (bands at 320 k-points) on 16 vCPUs (AMD EPYC).", "BoltzTraP2, band interpolation and Boltzmann transport, 2 runs (12 atoms, 5 bands): 3 s (22 irreducible k-points) and 3 s (48 irreducible k-points) on 4 vCPUs (AMD EPYC).", "Together these used 13 vCPU-minutes."]}}